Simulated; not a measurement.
{"title": "Dissociative adsorption, on bare α-Al₂O₃(0001): AlMe₃ monomer dissociates at its bond to Me", "sort": "dissociative adsorption", "process": "Steps of this sort occur in chemical vapour and atomic layer deposition. These molecules and this surface are one of many combinations that were calculated for comparison, and need not be a working process.", "equation": "AlMe₃ → AlMe₂* + Me*", "notation": "A star marks what is bound to the surface. Me is methyl. AlMe₃ arrives as a monomer. Such compounds can form dimers or chains, and the energies leave out what it takes to part those.", "surface": "bare α-Al₂O₃(0001)", "molecules": ["AlMe₃, trimethylaluminium (TMA)"], "series": [{"series": "on several surfaces: AlMe₃ monomer dissociates at its bond to Me", "what_changes": "the surface", "here": "bare α-Al₂O₃(0001)"}, {"series": "on bare α-Al₂O₃(0001): MMe₃ dissociates at its bond to Me", "what_changes": "the central atom M", "here": "Al (monomer)"}, {"series": "on bare α-Al₂O₃(0001): AlL₃ dissociates at its bond to L", "what_changes": "the ligand L", "here": "Me (monomer)"}, {"series": "on bare α-Al₂O₃(0001): a precursor of Al dissociates at its bond to Me", "what_changes": "the rest of the precursor", "here": "AlMe₃ monomer"}, {"series": "on bare α-Al₂O₃(0001): AlMe₃ monomer loses one Me after another, the first as it arrives from the gas", "what_changes": "the number of ligands already lost", "here": 0}], "method": {"slab": "The slab was cut from the bulk crystal, with 4 Al–O₃–Al layers, of which the lowest is held. Its back is bare and relaxed. The cell has r²SCAN+rVV10's own lattice constants. For this record DFT relaxed all but the 35 held atoms of the slab's 140 (Al₅₆O₈₄), in a periodic cell of 12.58 by 12.58 Å at 120° (1.37 nm²) that is 25 Å high. Any DFT that went into making the slab beforehand, as for its lattice constants, was done in our DFT code, another plane-wave PAW code.", "dft": "Plane-wave PAW DFT in VASP 6.6.1, with a cutoff of 500 eV, the Γ point alone, Gaussian smearing of 0.01 eV and a dipole correction. Each gas is one molecule in a box, at the same cutoff. The PAW datasets are VASP's Al, C_GW_new, H_GW and O_GW_new, whose projectors are applied in real space on slabs. Structures were converged on r²SCAN+rVV10's own forces, to 0.03 eV/Å unless a doubt says otherwise, by our optimiser, in which a learned potential only chooses the next point. Each energy is then a single point from a fresh start, with its total moment held at a whole number. Where a closed shell on a slab had orbitals that polarise easily, or a narrow gap, a start with opposed moments was tried too, and a triplet if that won, if the gap was narrow or, in r²SCAN+rVV10, if one atom had filled and empty levels close together. A molecule with a small gap was tried at other total moments. Other methods began from r²SCAN+rVV10's moments, and on a slab kept an open shell's total. The lowest state is given, and that search can miss a lower one. The values in HSE06-D3(BJ), rev-vdW-DF2 and RPBE are such single points on r²SCAN+rVV10's structures, and not those methods' own minima or saddles. RPBE has no dispersion term, so can put a state that dispersion binds, as it does a large adsorbed molecule, far too high. Short launches in RPBE start each run, seed its spins, and print the charges of r²SCAN+rVV10's orbitals, which they then hold still. Their energies and forces, of which VASP can warn, aren't used.", "search": "Paths were searched with the potential PET-MAD (PET-MAD-S 1.6, learned from r²SCAN without spin), with D3(BJ) added. From 6 choices of reacting atoms it relaxed 160 poses with the bonds half made, tried to climb from 32 of them to saddles, and drove the bonds from 20 other starts, and found 13 paths, repeats included. The choices were of these sorts: with the molecule's Al brought to an O atom bonded to three Al, and its C to an Al atom bonded to three O, across the bond between those; with the molecule's Al brought to an O atom bonded to three Al, and its C to an Al atom bonded to three O. A second learned potential made 124 further searches for saddles and relaxed 200 poses of the adsorbed gas. One of the lowest paths was then tried in DFT. A lower path, or another reaction altogether, may exist. Any barrier between the gas and the path's start wasn't searched for in DFT.", "zero_point_terms": "They are harmonic, from the vibrations of 19 atoms at and around the reacting bonds, with all the others held. Each is for r²SCAN+rVV10's own states, and needn't suit a method whose value is between others. DFT's are from central differences of 0.03 Å, which soften the turning of an X–H, so that a free H₂'s or HF's reads up to about 200i cm⁻¹. "}, "known_errors": ["This sort of step missed our check against measurements. Against 2 measured activation energies of water's and methanol's sticking on Si(001), with zero-point terms added, r²SCAN+rVV10 was off by 0.45 eV on average (123% of their mean size), and too low in each. On the same structures the error was 0.27 eV (74%) in HSE06-D3(BJ), 0.33 eV (92%) in rev-vdW-DF2, 0.15 eV (40%) in RPBE. An apparent activation energy of sticking is only a rough measure of the saddle's energy from the gas. No precursor was checked. These checks, and any counts of repeated searches, are from calculations in our DFT code, another code. On our DFT code's structures for 81 cases, VASP's barriers and energies differed from that code's by a mean 0.016 eV in r²SCAN+rVV10 (1.4% of their mean size), by 0.009 eV or less in HSE06-D3(BJ) and RPBE (under 1%), and by 0.031 eV in rev-vdW-DF2 (3%). In the 38 quickest of 64 cases that were repeated whole, r²SCAN+rVV10's values differed by a median 0.013 eV (1%). But three of those searches ended with another path or site, and had values up to fourfold, or 1.5 eV, apart.", "In 97 random steps of this kind, searched with one potential, a second search with twice the tries found a path more than 0.1 eV lower, or one with no barrier, in 16, where barriers averaged 0.9 eV. Three slower ones hadn't ended, and neither search can find a mechanism that wasn't among its routes.", "In our DFT code, a finer k-mesh moved barriers and reaction energies by under 0.01 eV on average (under 1%), and by 0.17 eV at most.", "Energies are electronic ones, extrapolated to no smearing, with no zero-point, thermal or entropy terms and no spin–orbit coupling. They hold for this slab and coverage, and the slab's size wasn't varied for this case."], "reacting_bonds": {"site_and_mechanism": "with the molecule's Al brought to an O atom bonded to three Al, and its C to an Al atom bonded to three O, across the bond between those", "bonds_to_form": ["Al141–O125", "C142–Al138"], "bonds_to_break": ["Al141–C142"], "bonds_free_to_break_or_stay": ["O125–Al138"]}, "outcome": "No barrier was found along this path. DFT followed it downhill to the reacted state. It starts 0.36 eV below the reactants apart, with the gas's nearest atom 3.1 Å from one of the surface's. The gas can also stay whole, as the adsorbed complex, and the barrier from that is unknown.", "values": [{"quantity": "barrier from the path's start to its end", "definition": "No saddle was found, in r²SCAN+rVV10. The other methods didn't test that.", "eV": {"r²SCAN+rVV10": 0.0}}, {"quantity": "adsorption energy", "definition": "The energy of the adsorbed complex less that of the reactants apart. It's negative where the gas binds, before it reacts. Only places near the reacting sites were searched.", "eV": {"r²SCAN+rVV10": -4.04, "HSE06-D3(BJ)": -4.0, "rev-vdW-DF2": -3.65, "RPBE": -2.27}, "agreement": "The slab's 3 methods with dispersion agree on the sign, and span 0.39 eV, or 10% of r²SCAN+rVV10's value. RPBE, without dispersion, has the same sign as r²SCAN+rVV10.", "zero_point_term_to_add_eV": {"r²SCAN+rVV10": 0.08}}, {"quantity": "reaction energy", "definition": "The energy of the path's end less that of the reactants apart. It's negative where the step releases energy. The product is the minimum in which this path ends, and may not be the lowest.", "eV": {"r²SCAN+rVV10": -2.88, "HSE06-D3(BJ)": -2.97, "rev-vdW-DF2": -2.65, "RPBE": -1.51}, "agreement": "The slab's 3 methods with dispersion agree on the sign, and span 0.32 eV, or 11% of r²SCAN+rVV10's value. RPBE, without dispersion, has the same sign as r²SCAN+rVV10.", "zero_point_term_to_add_eV": {"r²SCAN+rVV10": 0.07}}, {"quantity": "reaction energy to the lowest product found", "definition": "The same equation's energy, to the lowest product of a separate search over sites and conformers, which a learned potential proposed and DFT relaxed. No path to that product was calculated. This case's series take this value. Its route or site, before it relaxed: with the molecule's Al brought to an O atom bonded to three Al, and its C to an Al atom bonded to three O. In it O125 is bonded to Al141, Al138, Al111 and Al104; Al134 is bonded to O113, O121, O132 and C142; Al141 is bonded to O125, O132, O118, C150 and C146; C142 is bonded to H145, H143, H144 and Al134.", "eV": {"r²SCAN+rVV10": -4.13, "HSE06-D3(BJ)": -4.13, "rev-vdW-DF2": -3.8, "RPBE": -2.53}, "agreement": "The slab's 3 methods with dispersion agree on the sign, and span 0.33 eV, or 8% of r²SCAN+rVV10's value. RPBE, without dispersion, has the same sign as r²SCAN+rVV10."}], "notes": ["HSE06-D3(BJ)'s exact exchange is on VASP's coarser grid (PRECFOCK = Fast). "], "states": {"about": "All of these are r²SCAN+rVV10's, unless a key names another method. An atom's number is its place in the cell, and a bonded neighbour is any atom within about 1.3 times the sum of the covalent radii, which at a saddle can be a mere contact. Energies count from the surface before the step, with any arriving gas far away. A slab's gap and edges are those of the whole thin slab at its k-points, surface states and underside included, so they aren't the material's own. Where a molecule has no bound empty level, its LUMO is a state of its box. The dipole is the whole cell's, and is positive where its positive end is on top. Bader's charges are from VASP's smooth valence density, in basins that critic2 found, and in tests lay up to 0.23 e from those of our DFT code (about 6% of Si's, and 10% of H's). ", "in_order": [{"state": "the surface before the step", "is": "a minimum", "lengths_Å": {"O125–Al138": 1.69}, "bonded_neighbours_Å": {"O125": "Al138 1.69, Al111 1.80, Al104 1.89", "Al138": "O117 1.69, O129 1.69, O125 1.69, Al75 3.17"}, "bader_charges_e": {"O125": -1.64, "Al138": 2.45}, "gap_eV": {"r²SCAN+rVV10": 5.36, "HSE06-D3(BJ)": 6.16}, "band_edges_from_the_vacuum_eV": {"r²SCAN+rVV10": {"highest_filled": -6.7, "lowest_empty": -1.34}, "HSE06-D3(BJ)": {"highest_filled": -7.44, "lowest_empty": -1.28}}, "dipole_e_Å": -0.02}, {"state": "the arriving gas", "is": "a molecule of AlC₃H₉", "lengths_Å": {"Al141–C142": 1.95}, "bonded_neighbours_Å": {"Al141": "C146 1.95, C142 1.95, C150 1.95", "C142": "H145 1.09, H144 1.10, H143 1.10, Al141 1.95"}, "bader_charges_e": {"Al141": 2.25, "C142": -0.64}, "homo_lumo_gap_eV": {"r²SCAN+rVV10": 5.73, "HSE06-D3(BJ)": 6.39}}, {"state": "the adsorbed complex", "is": "a minimum off the path, the lowest that was found with the gas whole, which may lie at another site", "energy_eV": -4.04, "lengths_Å": {"Al141–C142": 2.23, "Al141–O125": 1.9, "Al141–O118": 1.91}, "bonded_neighbours_Å": {"O118": "Al139 1.78, Al107 1.84, Al141 1.91, Al104 2.00", "O125": "Al138 1.78, Al111 1.84, Al141 1.90, Al104 2.00", "Al141": "O125 1.90, O118 1.91, O132 1.91, C142 2.23, C146 2.25, C150 2.26", "C142": "H143 1.09, H145 1.10, H144 1.12, Al139 2.13, Al141 2.23"}, "bader_charges_e": {"O118": -1.69, "O125": -1.69, "Al141": 2.44, "C142": -0.75, "sum over the atoms from the gas": 0.11}, "gap_eV": {"r²SCAN+rVV10": 5.34, "HSE06-D3(BJ)": 6.08}, "dipole_e_Å": 0.33, "other_bonds_since_the_reactants": "O118–Al141, O132–Al141, Al134–C146, Al138–C150 and Al139–C142 formed"}, {"state": "the path's start", "is": "no minimum, but the point from which DFT's free relaxation began, as the potential's search placed it", "energy_eV": -0.36, "lengths_Å": {"Al141–O125": 3.92, "C142–Al138": 3.73, "Al141–C142": 1.96, "O125–Al138": 1.69}}, {"state": "the path's end", "is": "a minimum", "energy_eV": -2.88, "lengths_Å": {"Al141–O125": 1.91, "C142–Al138": 1.96, "Al141–C142": 3.24, "O125–Al138": 1.85}, "bonded_neighbours_Å": {"O125": "Al138 1.85, Al111 1.85, Al141 1.91, Al104 2.13", "Al138": "O129 1.76, O117 1.76, O125 1.85, C142 1.96", "Al141": "O130 1.89, O125 1.91, C150 1.94, C146 2.05", "C142": "H143 1.10, H144 1.10, H145 1.10, Al138 1.96"}, "bader_charges_e": {"O125": -1.69, "Al138": 2.43, "Al141": 2.36, "C142": -0.64, "sum over the atoms from the gas": 0.1}, "gap_eV": {"r²SCAN+rVV10": 4.56, "HSE06-D3(BJ)": 5.26}, "dipole_e_Å": -0.43, "other_bonds_since_the_reactants": "O83–Al139, O90–Al139, O98–Al139, O130–Al141, Al136–C146 and Al136–H147 formed"}]}, "structures": {"about": "Positions in Å of the reacting groups and the atoms that hold them, with the vacuum along +z. The slab is periodic in its plane, so two bonded atoms may be printed a cell apart. The minima and saddles are r²SCAN+rVV10's.", "the path's start": "Al104 10.78 2.07 11.48; Al111 8.09 1.55 11.76; O117 11.46 -1.11 12.62; O125 9.61 1.13 12.64; O129 8.59 -1.59 12.62; O130 7.69 3.08 12.62; Al136 5.39 1.04 12.77; Al138 9.89 -0.53 12.79; Al141 9.94 1.07 16.55; C142 10.81 -0.68 16.40; H143 11.27 -0.87 17.38; H144 11.63 -0.72 15.68; H145 10.14 -1.52 16.21; C146 7.99 1.14 16.62; H147 7.57 2.14 16.49; H148 7.65 0.77 17.59; H149 7.53 0.48 15.87; C150 11.05 2.64 16.84; H151 10.52 3.46 17.34; H152 11.94 2.41 17.43; H153 11.41 3.04 15.88", "the path's end": "Al104 10.80 2.08 11.49; Al111 8.07 1.48 11.63; O117 11.36 -1.07 12.58; O125 9.44 1.12 12.82; O129 8.61 -1.54 12.56; O130 7.79 3.02 12.68; Al136 5.43 1.03 13.07; Al138 9.86 -0.60 13.35; Al141 8.50 2.10 14.17; C142 9.89 -0.60 15.31; H143 8.99 -0.26 15.82; H144 10.72 0.01 15.70; H145 10.07 -1.62 15.66; C146 6.80 1.37 15.04; H147 5.95 2.03 14.73; H148 6.75 1.49 16.13; H149 6.61 0.30 14.87; C150 9.61 3.09 15.43; H151 9.39 4.16 15.38; H152 9.45 2.76 16.46; H153 10.67 2.98 15.19"}, "run_times": ["search for the step's paths with the learned potential PET-MAD and D3(BJ) (153 atoms): 4,392 s on 16 vCPUs (AMD EPYC).", "first guesses at the step's saddles with the learned potential PET-MAD and D3(BJ) (153 atoms): 448 s on 16 vCPUs (Intel Xeon).", "searches for saddles and their ends with a learned potential, and not DFT, 2 runs (153 atoms): 78 to 152 s each on one shared H100.", "relaxations with a learned potential, and not DFT, 2 runs (153 atoms): 60 to 75 s each on one shared H100.", "checks of the proposed structures with the learned potential PET-MAD and D3(BJ), 2 runs (153 atoms): 32 to 156 s each on 8 vCPUs (AMD EPYC).", "r²SCAN+rVV10 relaxation in VASP, with the learned potential PET-MAD choosing the steps, 4 runs (140 to 153 atoms): 425 to 1,098 s each on 32 vCPUs (AMD EPYC).", "r²SCAN+rVV10 single point in VASP, after a rough start in RPBE, 6 runs (140 to 153 atoms): 263 to 386 s each on 32 vCPUs (AMD EPYC, Intel Xeon).", "r²SCAN+rVV10 relaxation of a molecule in VASP, with the learned potential PET-MAD choosing the steps (13 atoms): 1,055 s on 8 vCPUs (AMD EPYC).", "r²SCAN+rVV10 single point of a molecule in VASP, after a rough start in RPBE (13 atoms): 161 s on 8 vCPUs (AMD EPYC).", "r²SCAN+rVV10 search for saddles and their ends in VASP, with the learned potential PET-MAD choosing the steps (153 atoms): 1,870 s on 32 vCPUs (AMD EPYC).", "search for the lowest product with the learned potential PET-MAD and D3(BJ) (153 atoms): 1,206 s on 16 vCPUs (AMD EPYC).", "rev-vdW-DF2 single point in VASP, after a rough start in RPBE, 4 runs (140 to 153 atoms): 248 to 465 s each on 16 vCPUs (AMD EPYC, Intel Xeon).", "RPBE single point in VASP, after a rough start in RPBE, 4 runs (140 to 153 atoms): 208 to 401 s each on 16 vCPUs (AMD EPYC, Intel Xeon).", "HSE06-D3(BJ) single point in VASP, after a rough start in RPBE, 4 runs (140 to 153 atoms): 424 to 817 s each on 32 vCPUs (AMD EPYC, Intel Xeon).", "rev-vdW-DF2 single point of a molecule in VASP, after a rough start in RPBE (13 atoms): 67 s on 8 vCPUs (AMD EPYC).", "RPBE single point of a molecule in VASP, after a rough start in RPBE (13 atoms): 40 s on 8 vCPUs (AMD EPYC).", "HSE06-D3(BJ) single point of a molecule in VASP, after a rough start in RPBE (13 atoms): 89 s on 8 vCPUs (AMD EPYC).", "r²SCAN+rVV10 force constants by finite differences in VASP, 3 runs (140 to 153 atoms): 3,448 to 17,708 s each on 32 vCPUs (AMD EPYC, Intel Xeon).", "r²SCAN+rVV10 force constants by finite differences in VASP (13 atoms): 3,906 s on 8 vCPUs (AMD EPYC)."]}